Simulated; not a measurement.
{"formula": "ScMoMn", "space_group": "Imma", "property": "Bader charges", "method": {"name": "r²SCAN, with Bader's analysis of the density", "program": "our DFT code", "known_error": "In our tests on over 100 crystals, our DFT code's and VASP's mean charges of an element differed by 0.01 e in the median, and by about 0.3 e at most, in perchlorates, where our DFT code's match a calculation with all the electrons."}, "notes": ["A Bader charge is not an oxidation state: in a salt it's usually smaller, and in an alloy it also counts how the atoms share the space.", "Our own script averages the atoms' charges, and gives any maximum of the density on a bond between two like atoms of a non-metal or metalloid to those atoms.", "Electrons between the atoms, as in an electride, count as an atom's unless the density has a maximum there.", "The remaining notes are on the crystal's structure and ground state.", "r²SCAN can give a metal moments that are too large, or that the real one lacks, and can choose the wrong order."], "values": {"mean_charges_e": {"Sc": 1.46, "Mo": -0.97, "Mn": -0.5}, "mean_basin_volumes_Å3": {"Sc": 11.6, "Mo": 22.2, "Mn": 17.0}}, "structure": {"cell": {"a": 5.336, "b": 5.072, "c": 7.507}, "sites": [["Sc", "4e", 0, 0.25, 0.625], ["Mo", "4a", 0, 0, 0], ["Mn", "4c", 0.25, 0.25, 0.25]], "relaxed_in": "r²SCAN", "starting_structure": "a calculated one from the Alexandria database"}, "ground_state": {"method": "r²SCAN", "program": "our DFT code", "energy_above_hull_meV_per_atom": 51, "magnetic_order": "antiferromagnetic"}, "run_times": {"this_property": ["Our DFT code, r²SCAN single point with Bader charges (12 atoms, 500 k-points, spin-polarised): 37 s on 16 vCPUs (AMD EPYC)."]}}